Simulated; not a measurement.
{"formula": "Ti2Rh5ZnB2", "space_group": "P4/mbm", "property": "Bader charges", "method": {"name": "r²SCAN, with Bader's analysis of the density", "program": "our DFT code", "known_error": "In our tests on over 100 crystals, our DFT code's and VASP's mean charges of an element differed by 0.01 e in the median, and by about 0.3 e at most, in perchlorates, where our DFT code's match a calculation with all the electrons."}, "notes": ["Sites are numbered by element in the order of the structure's list, and are given only where an element's atoms differ by 0.05 e or more.", "A Bader charge is not an oxidation state: in a salt it's usually smaller, and in an alloy it also counts how the atoms share the space.", "Our own script averages the atoms' charges, and gives any maximum of the density on a bond between two like atoms of a non-metal or metalloid to those atoms.", "Electrons between the atoms, as in an electride, count as an atom's unless the density has a maximum there."], "caution": "The crystal's structure or ground state is in some doubt; see the notes after the results.", "values": {"mean_charges_e": {"Ti": 1.54, "Rh": -0.66, "Zn": 0.32, "B": -0.05}, "charges_of_unlike_sites_e": {"Rh1": -0.61, "Rh2": -0.67}, "mean_basin_volumes_Å3": {"Ti": 9.7, "Rh": 16.1, "Zn": 10.8, "B": 6.9}}, "structure": {"cell": {"a": 9.127, "c": 2.997}, "sites": [["Ti", "4g", 0.1753, 0.6753, 0], ["Rh", "2c", 0, 0.5, 0.5], ["Rh", "8j", 0.0718, 0.2154, 0.5], ["Zn", "2a", 0, 0, 0], ["B", "4g", 0.3734, 0.8734, 0]], "relaxed_in": "r²SCAN", "starting_structure": "a calculated one from the Alexandria database"}, "ground_state": {"method": "r²SCAN", "program": "our DFT code", "energy_above_hull_meV_per_atom": 11, "magnetic_order": "antiferromagnetic", "kind_of_order_is_decided_in_this_method": false}, "notes_on_the_results": {"notes": ["The remaining notes are on the crystal's structure and ground state.", "The magnetic order is undecided, since the lowest states are too close to rank with confidence. DFT often gives a metal weak moments that the real one lacks, so this one's may not be real."]}, "run_times": {"this_property": ["Our DFT code, r²SCAN single point with Bader charges (40 atoms, 176 k-points, spin-polarised): 2.0 min on 16 vCPUs (AMD EPYC)."]}}